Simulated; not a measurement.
{"guest": "Ti", "face": "IrAl(110)", "about": "Ti in place of Al, from the face inwards. That bears on whether it gathers at the face of a growing film of IrAl, or is buried in it. The face was cut from the crystal with a = 3.01 Å, with Al and Ir outermost.", "method": "Plane-wave PAW DFT in VASP 6.6.1, with its usual datasets at 450 eV. rev-vdW-DF2 made the structures, from the proposals of the learned potential PET-MAD. RPBE, BEEF-vdW and r²SCAN+rVV10 are single points on those, with all lengths scaled to each one's own lattice. The face is an ideal one, in a small cell with no other defect, and energies are electronic unless they say otherwise. The slab is Al24Ir24, 10.8 Å thick with its lowest 16 atoms held, in a cell of 0.51 nm² by 24.1 Å. Its k-mesh is 3×3 for structures and 5×5 for energies, which are extrapolated from a Gaussian smearing of 0.2 eV, and have a dipole correction. The slab's runs have no spin, and each state was tested for a magnet from one start in rev-vdW-DF2. Against rev-vdW-DF2's, lengths are +0.8% in RPBE, +0.5% in BEEF-vdW, -0.5% in r²SCAN+rVV10. The guest is counted from solid Ti, and the atom that it replaces from solid Al, which needn't be in equilibrium with this compound.", "search": "One Al atom was replaced in each of 3 of its planes. At each site, PET-MAD relaxed 32 starts up to 1.5 Å off the site, and DFT the lowest one or two that stayed within 2.4 Å of it and left the other atoms on theirs. Any structure in which whole planes of the film had slid was set aside, even if lower, since these values are for the unfaulted film. The guest may be lower between the atoms, on top of the face, or where a neighbour has filled the site, none of which is sought here, and nor is any barrier.", "known_errors": ["Our check against measurements, mostly quoted ones, had only lone atoms in pure metals, with no halogen and only two on a lattice site. It added the interstitials' zero-point energies. For the deepest H's energy against the enthalpy of solution in the bulk, in 14 cases (H), rev-vdW-DF2 was off by a mean 0.11 eV (24% of their mean size), and by 21% in the changes between them, which met our mark. The first figure is 42% in RPBE, 52% in BEEF-vdW and 23% in r²SCAN+rVV10. For the face's state against the deepest, beside the enthalpy of segregation, in 15 cases (C, S, Si and H), rev-vdW-DF2 was off by a mean 0.29 eV (23% of their mean size), and by 56% in the changes between them, which missed our mark. The first figure is 25% in RPBE, 25% in BEEF-vdW and 30% in r²SCAN+rVV10. Those on a lattice site were off by 0.70 eV (50%) and 0.75 eV (79%), against measurements that we had marked beforehand as weak.", "In random samples, the differences between a case's states and tops moved by a mean 0.01 eV (1% of their mean size) and at most 0.10 eV, in 174 cases, with two more k-points each way in rev-vdW-DF2. Lone atoms' formation energies then moved by a mean 0.01 eV (1% of their mean size) and at most 0.14 eV, in 171 cases. The Bader charges' grid wasn't tested.", "Our DFT code, a second code with its own datasets, differed on the energies between states and tops by a mean 0.02 eV (1% of their mean size) and at most 0.14 eV, in 122 cases, and in r²SCAN+rVV10 by a mean 0.02 eV (1% of their mean size) and at most 0.15 eV, in 122 cases. It didn't repeat the formation energies.", "On lattice sites, a larger slab moved those differences in rev-vdW-DF2 by a mean 0.11 eV (13% of their mean size) and at most 0.53 eV, in 18 cases, and the formation energies by a mean 0.09 eV (5% of their mean size) and at most 0.59 eV, in 20 cases.", "Between the atoms, a larger slab moved those differences in rev-vdW-DF2 by a mean 0.08 eV (4% of their mean size) and at most 0.37 eV, in 9 cases, and the formation energies by a mean 0.05 eV (4% of their mean size) and at most 0.20 eV, in 9 cases.", "With three times the starts, on the same potential, 1 of 119 states and 1 of 15 tops were new or over 0.05 eV lower."], "sites": [{"site_under_the_outermost_atoms_Å": 0.0, "the_guest_lies": "in the site", "formation_energy_eV": {"rev-vdW-DF2": 0.05, "RPBE": 0.02, "BEEF-vdW": 0.08, "r²SCAN+rVV10": -0.01, "range": "0.09 eV, of values near zero", "signs": "too near zero to tell"}, "energy_over_that_at_4.4_Å_eV": {"rev-vdW-DF2": 0.1, "RPBE": 0.01, "BEEF-vdW": 0.03, "r²SCAN+rVV10": 0.0, "range": "0.10 eV, of values near zero", "signs": "too near zero to tell"}, "in_rev-vdW-DF2": {"move_off_the_site_Å": 0.06, "height_over_the_clean_face's_outermost_atoms_Å": -0.06, "nearest_neighbours_Å": {"Ir": [2.64, 2.64, 2.64, 2.64, 2.7, 2.7], "Al": [2.98, 2.98, 3.05, 3.05]}, "bader_charge_e": 1.4, "largest_move_of_a_film_atom_Å": 0.09, "it_and_its_neighbours_Å": "Ti 0.00 0.00 -0.06; Ir -2.49 -0.86 -0.25; Ir 0.02 -2.63 -0.25; Ir -0.02 2.63 -0.25; Ir 2.49 0.86 -0.25; Ir -1.23 0.87 -2.30; Ir 1.23 -0.87 -2.30; Al -2.43 1.72 0.08; Al 2.43 -1.72 0.08; Al 1.23 1.75 -2.23; Al -1.23 -1.75 -2.23"}}, {"site_under_the_outermost_atoms_Å": 2.2, "the_guest_lies": "in the site", "formation_energy_eV": {"rev-vdW-DF2": -0.32, "RPBE": -0.28, "BEEF-vdW": -0.23, "r²SCAN+rVV10": -0.34, "range": "0.11 eV, 38% of their mean size", "signs": "agree"}, "energy_over_that_at_4.4_Å_eV": {"rev-vdW-DF2": -0.28, "RPBE": -0.29, "BEEF-vdW": -0.28, "r²SCAN+rVV10": -0.33, "range": "0.05 eV, 17% of their mean size", "signs": "agree"}, "in_rev-vdW-DF2": {"move_off_the_site_Å": 0.09, "height_over_the_clean_face's_outermost_atoms_Å": -2.15, "nearest_neighbours_Å": {"Ir": [2.49, 2.49, 2.62, 2.62, 2.62, 2.62, 2.74, 2.74], "Al": [2.98, 2.98]}, "bader_charge_e": 1.46, "largest_move_of_a_film_atom_Å": 0.07, "it_and_its_neighbours_Å": "Ti 0.00 0.00 -2.15; Ir -1.24 0.88 -0.18; Ir 1.24 -0.88 -0.18; Ir 0.00 -2.62 -2.32; Ir 0.00 2.62 -2.32; Ir 2.47 0.87 -2.32; Ir -2.47 -0.87 -2.32; Ir 1.23 -0.87 -4.43; Ir -1.24 0.87 -4.43; Al 2.43 -1.72 -2.23; Al -2.43 1.72 -2.23"}}, {"site_under_the_outermost_atoms_Å": 4.4, "the_guest_lies": "in the site", "formation_energy_eV": {"rev-vdW-DF2": -0.04, "RPBE": 0.01, "BEEF-vdW": 0.05, "r²SCAN+rVV10": -0.01, "range": "0.09 eV, of values near zero", "signs": "differ"}, "in_rev-vdW-DF2": {"move_off_the_site_Å": 0.05, "height_over_the_clean_face's_outermost_atoms_Å": -4.35, "nearest_neighbours_Å": {"Ir": [2.55, 2.55, 2.62, 2.62, 2.62, 2.62, 2.66, 2.66], "Al": [2.99, 2.99, 3.02, 3.02, 3.05, 3.06]}, "bader_charge_e": 1.46, "largest_move_of_a_film_atom_Å": 0.08, "it_and_its_neighbours_Å": "Ti 0.00 0.00 -4.35; Ir -1.23 0.87 -2.29; Ir 1.24 -0.87 -2.29; Ir 0.00 -2.62 -4.41; Ir 0.00 2.62 -4.41; Ir -2.47 -0.87 -4.41; Ir 2.47 0.87 -4.41; Ir 1.23 -0.87 -6.53; Ir -1.24 0.87 -6.53; Al -2.44 1.73 -4.38; Al 2.44 -1.73 -4.38; Al -1.23 -1.74 -2.21; Al 1.23 1.74 -2.21; Al 1.23 1.73 -6.54; Al -1.23 -1.74 -6.54"}}], "run_times": ["rev-vdW-DF2 single points on a crystal at several volumes in VASP, 3 runs (1 to 2 atoms): 364 to 539 s each on 16 vCPUs (AMD EPYC).", "RPBE single points on a crystal at several volumes in VASP, 3 runs (1 to 2 atoms): 19 to 63 s each on 16 vCPUs (AMD EPYC).", "BEEF-vdW single points on a crystal at several volumes in VASP, 3 runs (1 to 2 atoms): 347 to 542 s each on 16 vCPUs (AMD EPYC).", "r²SCAN+rVV10 single points on a crystal at several volumes in VASP, 3 runs (1 to 2 atoms): 100 to 160 s each on 16 vCPUs (AMD EPYC).", "a search with the learned potential PET-MAD, 4 runs (48 atoms): 34 to 57 s each on 16 vCPUs (AMD EPYC).", "rev-vdW-DF2 relaxation of a slab in VASP, with the learned potential PET-MAD choosing the steps, 5 runs (48 atoms): 309 to 588 s each on 16 vCPUs (AMD EPYC).", "rev-vdW-DF2 single point on a slab in VASP, with Bader's charges by critic2, 4 runs (48 atoms): 299 to 494 s each on 16 vCPUs (AMD EPYC, Intel Xeon).", "RPBE, BEEF-vdW and r²SCAN+rVV10 single points on a slab in VASP, 4 runs (48 atoms): 1,314 to 1,900 s each on 16 vCPUs (AMD EPYC, Intel Xeon).", "rev-vdW-DF2 test for spin in VASP, 4 runs (48 atoms): 578 to 818 s each on 16 vCPUs (AMD EPYC)."]}